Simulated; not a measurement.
{"subject": "Segregation of Sn in place of Si to the coincidence interface of Si-terminated CoSi2(111) with β-Si3N4(0001)", "series": ["Guests in place of Si at the coincidence interface of Si-terminated CoSi2(111) with β-Si3N4(0001), in which the guest changes", "Sn in place of Si at the interfaces of CoSi2 (fluorite), in which the other material or the faces that meet changes"], "method": "Plane-wave PAW r²SCAN, at a cutoff of 510 eV, with no spin–orbit coupling, zero-point energy or entropy. The periodic cell has 116 sites and one guest for every 0.49 nm² of the interface, 7.5 Å from its images. Its size is fixed, and its second interface, whose atoms are held, is 15.3 Å away across the CoSi2. The learned potential PET-MAD proposed forms at the interface from 36 starts. r²SCAN relaxed 4 of those forms, mostly the likeliest to be lowest. The perfect crystal, in a cell of 96 sites, was searched likewise. Throughout, the perfect crystal included, the guest replaces one Si atom. It may prefer another sort of site, which isn't compared here. A guest beside a vacancy wasn't tried, and a large one may lie lower there. Nor was it tried on the sites of the Si3N4 or inside that, where it may lie lower. Relaxations ran to 0.015 eV/Å, looser than the program's default, on 6 k-points with a Gaussian smearing of 0.25 eV. Each energy is a single point on 42 k-points, at a smearing of 0.15 eV, with a search for lower electronic states, extrapolated to no smearing. In those the program solves a few k-points and interpolates to the rest, which isn't its default, and the search's trials take a coarser mesh. The other cells' meshes are about as dense. The other methods are such single points on r²SCAN's lowest structures, scaled to their own volume of CoSi2: PBEsol (480 eV, lengths × 0.9993) and RPBE (480 eV, lengths × 1.0144). Neighbours are an element's atoms up to 1.25 times as far as its nearest. A segregation energy is a form's energy less that of the guest's lowest form in the perfect crystal, so a negative one means that the interface binds it. Whether the guest would dissolve or precipitate isn't tested.", "known_errors": "In our tests on 6 cases at interfaces, twice the area moved the lowest segregation energy by 0.04 eV on average (8% of the mean size, and at most 0.11 eV), and the change in the work of separation by 0.07 eV on average (8% of the mean size, and at most 0.18 eV). Harder searches on other potentials found a form over 0.05 eV lower, in the bulk or at the interface, in none of 20 random cases, and on the faces in 4 of 20. None of those tests had a compound wire or SiO2. ", "lab_check": "Too few measurements could be compared to pass or fail our segregation energies at interfaces. Against the only one, a loosely measured enthalpy at Al's interface with Al₂O₃, r²SCAN bound the guest too weakly, by 57% of the measured size.", "clean_interface": {"method": "r²SCAN", "surface_cells_of_wire_and_partner": [4, 1], "angle_between_their_shortest_lattice_vectors_deg": 0.0, "wire_strain_percent": 0, "partner_principal_strains_percent": [-1.2, -1.2], "wire_thickness_A": 15.3, "partner_thickness_A": 11.9, "wire_atoms_in_a_full_layer": 12, "wire_atoms_added_at_the_interface": 0, "wires_outer_layers": [{"atoms": 12, "spacing_from_the_partners_first_layer_A": 2.38}], "pairs_across_the_interface": {"Co-N": {"shortest_A": 2.93}, "Co-Si": {"shortest_A": 2.3, "within_2.84_A": {"pairs_per_nm2": 6.1, "mean_A": 2.3}}, "Si-N": {"shortest_A": 1.77, "within_2.18_A": {"pairs_per_nm2": 8.2, "mean_A": 1.8}}, "Si-Si": {"shortest_A": 2.6, "within_2.66_A": {"pairs_per_nm2": 6.1, "mean_A": 2.6}}}, "a_layer_of_the_wire": "It has 3 planes, over which its values are means. The outermost plane is 1.64 Å from the partner's first layer.", "work_of_separation_J_m2": 3.08, "work_of_parting_one_layer_within_the_wire_J_m2": 3.13, "found_by": "learned potentials' searches over translations and the number of the wire's formula units, with the lowest forms relaxed in r²SCAN. The orientation and termination were chosen, and the interface was kept sharp."}, "doubts": ["Some of these results are doubtful; see the notes after them."], "in_the_perfect_crystal": [{"form": "in place of Si", "r²SCAN": {"site_without_the_guest": {"neighbours": "4 Co at a mean 2.30 Å and 6 Si at a mean 2.66 Å", "Voronoi_volume_A3": 13.5}, "guest_to_neighbours_A": {"Co": [2.43, 2.43, 2.43, 2.43], "Si": [2.73, 2.73, 2.73, 2.73, 2.73, 2.73]}, "guest_Voronoi_volume_A3": 15.1, "largest_move_of_the_host_A": 0.13, "guest_Bader_charge_e": 0.59}}], "at_the_interface": [{"form": "in place of Si, 0.7 Å from the plane", "such_places_per_nm2": 6.13, "r²SCAN": {"site_without_the_guest": {"neighbours": "1 N at a mean 1.77 Å and 3 Co at a mean 2.32 Å", "Voronoi_volume_A3": 13.2}, "guest_to_neighbours_A": {"N": [2.04], "Co": [2.41, 2.47, 2.62], "Si": [2.61, 2.84, 2.86, 2.92, 3.0, 3.13]}, "guest_Voronoi_volume_A3": 15.8, "largest_move_of_the_host_A": 0.29, "guest_Bader_charge_e": 0.91, "segregation_energy_eV": -0.19}}, {"form": "in place of Si, 2.2 Å from the plane (the roomiest site)", "such_places_per_nm2": 2.04, "r²SCAN": {"site_without_the_guest": {"neighbours": "4 Co at a mean 2.31 Å and 6 Si at a mean 2.66 Å", "Voronoi_volume_A3": 13.6}, "guest_to_neighbours_A": {"Co": [2.39, 2.39, 2.39, 2.49], "Si": [2.75, 2.76, 2.76, 2.82, 2.82, 2.82]}, "guest_Voronoi_volume_A3": 15.4, "largest_move_of_the_host_A": 0.19, "guest_Bader_charge_e": 0.55, "segregation_energy_eV": -0.12}}, {"form": "in place of Si, 2.3 Å from the plane", "such_places_per_nm2": 6.13, "r²SCAN": {"site_without_the_guest": {"neighbours": "4 Co at a mean 2.31 Å and 6 Si at a mean 2.65 Å", "Voronoi_volume_A3": 13.2}, "guest_to_neighbours_A": {"Co": [2.4, 2.43, 2.46, 2.65], "Si": [2.54, 2.7, 2.7, 2.71, 2.87, 2.93]}, "guest_Voronoi_volume_A3": 15.3, "largest_move_of_the_host_A": 0.4, "guest_Bader_charge_e": 0.52, "segregation_energy_eV": 0.05}}, {"form": "in place of Si, 1.1 Å from the plane (the tightest site)", "such_places_per_nm2": 2.04, "r²SCAN": {"site_without_the_guest": {"neighbours": "1 N at a mean 1.86 Å, 3 Co at a mean 2.24 Å and 6 Si at a mean 2.55 Å", "Voronoi_volume_A3": 11.5}, "guest_to_neighbours_A": {"N": [2.17], "Co": [2.42, 2.42, 2.43], "Si": [2.57, 2.58, 2.68, 2.78, 2.78, 2.85]}, "guest_Voronoi_volume_A3": 14.1, "largest_move_of_the_host_A": 0.51, "guest_Bader_charge_e": 0.72, "segregation_energy_eV": 1.23}}], "lowest_form": {"segregation_energy_eV": {"r²SCAN": -0.19, "PBEsol": -0.12, "RPBE": -0.14}, "agreement": "The methods agree on the sign. In r²SCAN, PBEsol and RPBE the interface binds the guest. They span 0.07 eV, or 37% of the largest."}, "cohesion": {"method": "The cell is parted between its two materials by 13 Å of vacuum, with a dipole correction, and relaxed. The change in the work of separation is the guest's energy on the faces less that in its lowest form at the interface (Rice and Wang's measure), so a positive one strengthens it and a negative one embrittles it. This is ideal brittle parting, with no plasticity, and it matters only as far as the guest gathers there. r²SCAN relaxed 3 of the potential's forms on the faces. The two materials stay joined at the cell's second interface.", "lab_check": "This sort missed its lab check, of the sign of a guest's effect on adhesion. With the guest in the lowest form that counted on either face, r²SCAN (in some cases r²SCAN+rVV10) had the right sign in 12 of 13 cases where it lowers a measured adhesion, and in 6 of 11 where it raises one (3 of 11 before we found values on oxides' faces unsound, and stopped counting them). With the guest kept on the wire's face those were 9 of 13 and 9 of 11. Most of the measurements are loose, and a bare face can be far more reactive than a real one.", "doubts": ["Some of these results are doubtful; see the notes after them."], "with_the_guest_on_the_face_of_the_wire": {"form": "in place of Si, 0.6 Å beyond the outermost plane of the face of CoSi2", "r²SCAN": {"site_without_the_guest": {"neighbours": "3 Co at a mean 2.27 Å and 3 Si at a mean 2.61 Å"}, "guest_off_that_site_A": 0.62, "guest_to_neighbours_A": {"Co": [2.54, 2.54, 2.54], "Si": [2.99, 2.99, 3.0]}, "largest_move_of_the_host_A": 0.06, "guest_Bader_charge_e": 0.45, "change_in_work_function_eV": -0.37, "segregation_energy_eV": -1.88}, "change_in_work_of_separation_eV_per_guest": {"r²SCAN": -1.69, "PBEsol": -1.68, "RPBE": -1.64}}, "with_the_guest_on_the_face_of_the_other_material": {"form": "1.1 Å beyond the outermost plane of the face of Si3N4, with one Si site left empty on the other face", "r²SCAN": {"site_without_the_guest": {"neighbours": "3 Co at a mean 2.27 Å and 3 Si at a mean 2.60 Å"}, "guest_to_neighbours_A": {"N": [2.26, 2.33], "Si": [2.71, 2.93]}, "largest_move_of_the_host_A": 0.71, "guest_Bader_charge_e": 0.88, "change_in_work_function_eV": -0.72}}, "notes_on_the_results": {"doubts": ["Relaxed again without the guest, the host of the form on the Si3N4 ends in another form, 0.19 eV below the clean parted cell in r²SCAN. The guest's energies there count from that host. If it takes that form only once the guest has gone, they're too high by as much.", "So its faces are metastable, and the value of a guest that disturbs them is unsure by up to about 0.8 eV.", "The bare Si3N4 is rough and soft. "]}}, "structure": {"about": "The lowest form at the interface, relaxed in r²SCAN, in Å, from the guest outwards. The interface is normal to z.", "cell": [[7.517, 0.0, 0.0], [-3.759, 6.51, 0.0], [3.759, -2.17, 27.273]], "atoms": "Sn 0.00 0.00 0.00; N -1.00 0.16 1.77; Co 1.95 1.10 -0.90; Co 0.22 -2.21 -1.07; Si -1.68 -0.99 -1.74; Co -1.92 1.61 -0.78; Si 2.20 0.99 1.50; Si 0.13 2.38 -1.57; Si 2.14 -1.07 -1.67; Si -2.23 1.28 1.53; Si -0.11 -0.26 3.12; N 1.45 0.47 3.01; Si 2.14 -2.86 0.05; Si -1.62 -3.22 -0.06; Si -3.60 0.18 -0.38; N 0.07 -1.95 3.07; N 2.43 -2.22 1.66; Si -1.78 1.25 -3.13; Si 0.11 -2.07 -3.31; Si 1.95 1.18 -3.21; N -3.71 0.22 1.49; Si 1.62 -2.65 3.08; N -2.33 2.16 3.04; Co -1.75 -0.91 -3.96; Si -1.30 -2.94 3.05; Co 2.02 -1.00 -3.93; Co 0.10 2.31 -3.91; Si 4.02 -1.59 1.51; Co 4.13 -2.00 -0.76; N -0.91 0.24 4.55; Si 0.13 0.14 -4.71; Si -3.83 2.24 -1.77; Si 2.27 0.90 4.48; Si -2.31 1.23 4.50; Si 3.93 -2.06 -3.14; N 2.46 -2.20 4.52; N 2.44 2.61 4.50; N 3.83 0.21 4.46; Co -3.69 2.25 -4.00; N -5.09 2.68 1.59; Si -3.65 0.11 -4.73; Si -0.12 -0.26 5.99; N 4.81 -1.97 3.02; Si -1.79 3.34 -4.73; N 1.46 0.44 5.94; Si 4.03 -1.50 4.48; N 0.08 -1.96 5.98; Si -1.77 -0.94 -6.25; Si 1.99 -0.95 -6.24; Si 0.10 2.31 -6.23; Si 1.65 -2.64 5.98; N -2.29 2.16 5.96; Si -1.29 -2.99 5.96; Co 0.11 0.14 -7.00; N -0.90 0.22 7.44; Si -3.65 2.31 -6.28; Si 2.28 0.88 7.40; Si -2.30 1.23 7.41; N 4.83 -1.98 5.94; Co -3.66 0.14 -7.02; Co -1.77 3.40 -7.01; Si 0.11 -2.02 -7.77; Si -5.55 3.40 -4.72; Si -1.77 1.24 -7.76; Si 1.98 1.23 -7.76; N 2.48 -2.20 7.43; N 2.45 2.59 7.42; N 3.85 0.20 7.39; Si 4.05 -1.50 7.40; Si -0.09 -0.27 8.88; Si 3.87 -2.02 -7.77; N 1.47 0.44 8.86; N 0.09 -1.97 8.90; Si 0.08 0.17 -9.28; N -2.27 2.14 8.87; Si 1.66 -2.66 8.88; Co -5.54 3.40 -7.01; Si -3.65 0.17 -9.30; Si -1.76 3.45 -9.29; Co 0.10 -2.00 -10.06; N 4.83 -1.99 8.86; Co -1.81 1.29 -10.06; Co 1.97 1.21 -10.06; N -0.88 0.19 10.34; Si 2.31 0.90 10.30; Si -2.28 1.18 10.30; N 2.46 -2.22 10.34; Si 0.10 2.34 -10.73; Co 3.91 -1.99 -10.07; Si -1.74 -0.88 -10.82; N 3.85 0.19 10.30; Si 1.99 -0.96 -10.82; Si 4.01 -1.50 10.30; Si 6.23 -2.98 8.88; Si -5.52 3.40 -9.29; Si -3.71 2.36 -10.82; N 1.52 0.48 11.74; Si -0.07 -0.16 11.85; N 0.10 -1.98 11.85; N -2.25 2.07 11.74; Si 1.74 -2.74 11.85; Si 1.89 1.13 -12.31; Si -1.87 1.42 -12.31; Si 0.10 -1.98 -12.40; N 6.22 -3.90 10.34; N 4.77 -1.97 11.74; Si -3.49 -1.97 -12.31; Co 0.10 2.36 -12.98; Co -1.63 -0.67 -13.16; Co 2.09 -1.13 -13.16; Si 1.88 1.11 13.36; Si -1.88 1.45 13.36; Si 6.13 -3.02 11.85; Co -3.93 2.38 -13.16; Si -3.66 0.19 -13.56; Si 4.05 -1.97 13.36"}, "notes_on_the_results": {"doubts": ["This cell is only 7.5 Å wide, so its energies depend on the coverage. "]}, "run_times": ["relaxations with the learned potential PET-MAD, which propose the guest's sites, 3 runs (96 to 116 atoms): 84 to 256 s each on 16 vCPUs (AMD EPYC, Intel Xeon).", "r²SCAN relaxation, 15 runs (96 to 116 atoms): 70 to 711 s each on 8 vCPUs (AMD EPYC, AMD EPYC 9755, Intel Xeon).", "r²SCAN single point, with a search for lower electronic states, in the DFT code, 7 runs (96 to 116 atoms): 477 to 3,174 s each on 8 vCPUs (AMD EPYC, Intel Xeon).", "PBEsol stresses of the perfect crystal, for its lattice, in the DFT code (3 atoms): 6 s on 16 vCPUs (AMD EPYC).", "PBEsol single point, with a search for lower electronic states, in the DFT code, 4 runs (96 to 116 atoms): 229 to 638 s each on 8 vCPUs (AMD EPYC, Intel Xeon).", "RPBE stresses of the perfect crystal, for its lattice, in the DFT code (3 atoms): 6 s on 16 vCPUs (AMD EPYC).", "RPBE single point, with a search for lower electronic states, in the DFT code, 4 runs (96 to 116 atoms): 225 to 628 s each on 8 vCPUs (AMD EPYC, Intel Xeon).", "r²SCAN single point, with a search for lower electronic states, in the DFT code (116 atoms): 40 s on one H200.", "r²SCAN single point, with a search for lower electronic states, in the DFT code (116 atoms): 824 s on 16 vCPUs (Intel Xeon).", "r²SCAN single point, with a search for lower electronic states, in the DFT code, 2 runs (116 atoms): 41 to 46 s each on one H100.", "PBEsol single point, with a search for lower electronic states, in the DFT code (116 atoms): 212 s on 16 vCPUs (AMD EPYC).", "PBEsol single point, with a search for lower electronic states, in the DFT code (116 atoms): 23 s on one H200.", "RPBE single point, with a search for lower electronic states, in the DFT code (116 atoms): 344 s on 16 vCPUs (Intel Xeon).", "RPBE single point, with a search for lower electronic states, in the DFT code (116 atoms): 22 s on one H200.", "PBEsol single point, with a search for lower electronic states, in the DFT code, 2 runs (116 atoms): 22 to 24 s each on one H100.", "RPBE single point, with a search for lower electronic states, in the DFT code, 2 runs (116 atoms): 20 to 26 s each on one H100."]}